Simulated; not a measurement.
{"formula": "Sr2ZrSnO6", "space_group": "Fm-3m", "property": "refractive index and optical absorption", "method": {"name": "r²SCAN by independent particles, moved to HSE06's gap, without excitons, local fields, phonons or spin–orbit coupling", "program": "dft", "known_error": "In our tests on 54 crystals with direct gaps over 1.2 eV, it missed the refractive index measured below the gap by 3% on average, while Abbe numbers were about a quarter too high, and absorption near the edge was often only half the measured."}, "notes": ["The remaining notes are on the crystal's structure and ground state.", "The gap in r²SCAN is typically 20 to 30% too narrow, by our tests."], "values": {"refractive_index_at_long_wavelengths": 1.93, "electronic_permittivity": 3.72, "refractive_index_at_589_nm": 1.96, "abbe_number": 42, "onset_of_direct_absorption_at_1_per_μm_eV": 6.32, "onset_above_band_gap_eV": 0.43, "onset_of_direct_absorption_at_10_per_μm_eV": 6.68, "direct_absorption_at_589_nm_per_μm": 0, "efficiency_of_an_ideal_solar_cell_0.5_μm_thick_by_direct_absorption_percent": 0.0}, "structure": {"cell": {"a": 8.204}, "sites": [["Sr", "8c", 0.25, 0.25, 0.25], ["Zr", "4a", 0, 0, 0], ["Sn", "4b", 0.5, 0.5, 0.5], ["O", "24e", 0.2518, 0, 0]], "relaxed_in": "r²SCAN", "starting_structure": "a calculated one from the Materials Project"}, "ground_state": {"method": "r²SCAN", "program": "dft", "energy_above_hull_meV_per_atom": 33, "magnetic_order": "none"}, "notes_on_the_results": {"notes": ["Every transition is moved up by 0.87 eV, which makes the least direct gap 5.88 eV, as in HSE06. That is also its band gap.", "The transition across r²SCAN's least direct gap, at Γ, is forbidden or nearly so: its Kane energy 2|p|²/m is under 0.01 eV. The first transition at that point whose mean Kane energy is 1 eV or more lies 0.72 eV higher.", "Direct absorption that is under 1 per μm, but can still matter in a thick piece, begins at the least direct gap of 5.88 eV.", "Up to 13 eV, the mean ε₂, smoothed by 0.1 eV, has peaks of 7.8 at 7.4 eV and 4.1 at 11.3 eV.", "The onsets share the error of HSE06's gap. In our tests on crystals other than halides to which it gave 4 to 6 eV, HSE06 missed 14 measured band gaps by 0.4 eV on average, nearly always too narrow, and 28 edges of absorption by as much, either way.", "The remaining notes are on the crystal's structure and ground state.", "The crystal lies 33 meV per atom above another structure of this formula, one from Alexandria in space group P2_1/c."]}, "run_times": {"this_property": ["HSE06 single point with band energies (10 atoms, 4×4×4 k-mesh, bands at 1 k-point): 7 s on 16 vCPUs (AMD EPYC).", "r²SCAN single point with independent-particle optics (10 atoms, 5×5×5 k-mesh, 87 bands, k·p interpolation between the k-points): 22 s on 4 vCPUs (AMD EPYC).", "r²SCAN single point with independent-particle optics (10 atoms, 5×5×5 k-mesh, 1 k-point for the optics, 35 empty bands): 7 s on 4 vCPUs (AMD EPYC).", "Together these used 3.8 vCPU-minutes."]}}